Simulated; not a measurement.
{"formula": "Cs2UO2(P2O7)", "space_group": "Pmmn", "property": "point defect", "of": {"defect": "Cs vacancy", "site": ["Cs", "4f", 0.5719, 0.25, 0.4926]}, "method": {"name": "r²SCAN supercell at one k-point, searched from several starting structures in PBEsol, corrected for its size, and set against HSE06's band edges", "program": "VASP 6.6.1, with our DFT code for the band edges and the permittivity, and pydefect 0.10.1 for the correction", "known_error": "This sort of defect wasn't checked systematically, but donors' levels deeper than 0.1 eV were 0.4 eV from measured ones on average, and anion vacancies' 0.6 eV, and localised holes were up to 0.8 eV too deep; formation energies were 0.5 eV off for Schottky and Frenkel pairs, nearly all in halides, and a like calculation of neutral oxygen vacancies was 0.8 eV off."}, "notes": ["The remaining notes are on the crystal's structure and ground state.", "Where empty 5f levels set the gap, that in r²SCAN can be far narrower than a hybrid functional's, and we haven't tested it against measurement.", "With spin–orbit coupling a gap in r²SCAN is usually too narrow, so it needn't be nearer the real one than the gap without."], "caution": "Some of these results are doubtful; see the notes after them.", "structure": {"origin_choice": 2, "cell": {"a": 12.691, "b": 12.835, "c": 6.192}, "sites": [["Cs", "4e", 0.25, 0.0737, 0.4832], ["Cs", "4f", 0.5719, 0.25, 0.4926], ["U", "4c", 0, 0, 0], ["P", "4e", 0.25, 0.6328, 0.9938], ["P", "4f", 0.1313, 0.25, 0.9879], ["O", "2a", 0.25, 0.25, 0.0862], ["O", "2b", 0.25, 0.75, 0.0909], ["O", "4e", 0.25, 0.6331, 0.754], ["O", "4f", 0.1325, 0.25, 0.7483], ["O", "8g", 0.0453, 0.0118, 0.7274], ["O", "8g", 0.0811, 0.1535, 0.0942], ["O", "8g", 0.1515, 0.5849, 0.1004]], "relaxed_in": "r²SCAN", "starting_structure": "a calculated one from the Materials Project"}, "values": {"host_band_gap_eV": 4.35, "stable_charges": [0, -1], "further_charges_may_be_stable": true, "transition_levels": [{"charges": "0/-1", "above_valence_band_eV": 1.59, "below_conduction_band_eV": 2.76, "kind": "hole localised at the defect"}], "formation_energy_with_fermi_level_at_valence_band_top_eV": {"0": 1.65, "-1": 3.24}, "formation_energy_with_fermi_level_in_mid_gap_eV": 1.06, "growth_for_these_energies": {"favours_the_defect": "most", "chemical_potentials_from_elements_at_0_K_eV": {"Cs": -3.95}, "in_equilibrium_with": ["O₂ gas at 1000 K and 1 bar", "solid CsUP₃O₁₁ from the Materials Project", "solid CsU₂P₃O₁₄ (structure by analogy)"]}, "opposite_growth": {"chemical_potentials_from_elements_at_0_K_eV": {"Cs": -2.18}, "in_equilibrium_with": ["solid Cs₄UO₂(PO₄)₂ (structure by analogy)", "solid Cs₂U(PO₄)₂ (structure by analogy)"], "adds_to_formation_energy_eV": 1.77}, "unpaired_electrons": {"0": 1, "-1": 0}, "capture_of_a_carrier": {"charge_before": 0, "captures": "electron", "zero_phonon_line_eV": 2.76, "relaxation_energy_eV": 1.25, "mean_phonon_energy_meV": 88, "huang_rhys_factor": null, "classical_barrier_to_nonradiative_capture_eV": 0.45, "emission_peak_if_radiative_eV": 1.51, "emission_width_at_300_K_eV": 0.81}}, "ground_state": {"method": "r²SCAN", "program": "our DFT code", "energy_above_hull_meV_per_atom": 0, "magnetic_order": "none"}, "notes_on_the_results": {"notes": ["Charges from +1 to −1 were calculated, in a supercell of 112 atoms whose images lie 12.4 Å apart. There, at one mean-value k-point, away from Γ, VASP relaxed seven defect structures with PBEsol, and then, with r²SCAN, the best at each charge that the defect held. A relaxation stops, often at its first step in the second functional, once it is predicted to gain under 4 meV more in the first or 8 meV in the second, and that gain is counted. One that runs out of steps may have up to 50 meV left. The size correction (after Kumagai and Oba) uses a static permittivity of 5.4 to 9.0 by axis. Of two sites it is on the one that is lowest at a charge of −1, by 0.04 eV in PBEsol. Its other charges were started only there, and on another site its levels may differ.", "Aligned by the mean electrostatic potential, HSE06's valence-band top lies 0.84 eV below r²SCAN's, and its conduction-band bottom 0.99 eV above r²SCAN's, whose gap is 2.52 eV with the supercell's settings. These values leave out spin–orbit coupling, which narrows the ground state's gap by 0.21 eV. Unless it is said below, a deep level stays put while those edges move, so its depth changes by that edge's shift.", "At the level (0/−1) the hole is localised on a single O (one with 2 Cs and 1 P neighbours). Its energy is taken from the orbital that it empties, in the distorted cell with that orbital filled, since r²SCAN would spread it out, and moves with the valence-band top from r²SCAN to HSE06. It isn't known whether the defect can turn positive, since no starting structure put a second hole into the first one's distortion.", "At a charge of −1, its 12 nearest O (at first 3.04 to 3.70 Å away) move about 0.05 Å outwards. At a charge of 0 the defect has the localised hole. 75% of its orbital is on one O, with 16% on another O nearby. The first O's bond to P, of 1.47 Å, lengthens by 0.08 Å, and its 2 bonds to Cs, of 3.03 to 3.06 Å, lengthen by 0.23 Å.", "At a charge of 0 the defect can capture an electron from the conduction-band bottom, which frees 2.76 eV. The atoms then move, by 4.9 amu^½ Å in mass-weighted distance, and give 1.25 eV to phonons, so the emission peaks at 1.51 eV. Of that relaxation, 0.32 eV is the correction for the cell's size, mostly for the ions' polarisation beyond it. The motion and its forces are only those within the cell. By the forces that set off that motion, the phonons' mean energy is 88 meV, and so the Huang–Rhys factor is 14. That makes the band 0.78 eV wide at half its height in the cold, and 0.81 eV at 300 K. The two states' parabolas cross 0.45 eV up, which is the classical barrier to capture without light. Any error in HSE06's gap passes into these energies. Stiff modes rule the phonons' mean energy, and far softer ones the atoms' motion, so that Huang–Rhys factor can't be trusted. The electron is taken from its band's edge, though by this method it first traps itself in this crystal, by 0.92 eV, which would lower the zero-phonon line by as much. In our tests in GaN, this method's emission peaks were 0.15 to 0.9 eV too low.", "Much of the conduction-band bottom lies on U, whose 5f levels r²SCAN misplaces, so the defect's levels are less sure than usual.", "By this method a hole also traps itself in the perfect crystal, by 0.95 eV, so no more than the rest of its depth binds it to the defect.", "O₂ is taken as no richer than at 1000 K and 1 bar, and all else is at 0 K. With the Fermi level less than 1.11 eV below the conduction-band bottom its energy is below zero, so it would form until it had pushed the Fermi level back.", "HSE06 often makes so wide a gap too narrow, by a few tenths of an eV or, in the widest, by over 2 eV, so levels may lie further from one edge or both than is given, and one just inside the true gap may be missed. The edges' error also passes into the formation energies of charged states, and of those with a shallow or localised carrier.", "The remaining notes are on the crystal's structure and ground state.", "The ground state's band edges weren't searched for again with spin–orbit coupling, so its gap with that may be too wide."]}, "run_times": {"this_property": ["Our DFT code, r²SCAN single point (56 atoms, 12 k-points): 32 s on 4 vCPUs (AMD EPYC).", "Our DFT code, HSE06 single point with band energies (56 atoms, 6 k-points, bands at 1 k-point): 3.2 min on 32 vCPUs (AMD EPYC).", "Our DFT code, r²SCAN single point with band energies (56 atoms, 45 k-points, bands at 4 k-points): 20 s on 16 vCPUs (AMD EPYC).", "Our DFT code, r²SCAN DFPT Γ-point phonons, permittivity and Born charges with their ground state (56 atoms, 24 k-points, 96-point k-mesh for the field's response in a reduced basis): 73 min on 32 vCPUs (AMD EPYC).", "pydefect, finite-size charge corrections, 16 runs: 2 to 7 s each on 4 vCPUs (AMD EPYC), summing to 54 s.", "Its runs, timed or not, include those on the perfect crystal, and any on an element, but not those behind its hull of competing phases."]}}